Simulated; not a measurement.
{"formula": "La2CuTe4", "space_group": "P2_1", "property": "electric field gradients and quadrupole couplings", "method": {"name": "r²SCAN+rVV10", "program": "dft", "known_error": "In our tests on 74 crystals, 83 quadrupole couplings of various elements lay typically 10% from the measured ones, and within 25% four times in five, though small ones can be far off."}, "notes": ["The gradients are for atoms at rest. Vzz is the tensor's principal value of largest size. A coupling is the size of eQVzz/h, for the isotope's tabulated quadrupole moment Q (Stone, IAEA, INDC(NDS)-0833, 2021). A site's number counts its element's sites in the structure's order.", "Spin–orbit coupling is left out, which can move the gradients at and beside Te. In our tests it moved some heavy elements' by next to nothing, and Bi's in Bi₂Se₃ by over half."], "caution": "Some of these results are doubtful; see the notes after them.", "structure": {"cell": {"a": 6.422, "b": 8.557, "c": 7.695, "beta": 90.29}, "sites": [["La", "2a", 0.0029, 0, 0.2288], ["La", "2a", 0.4947, 0.8814, 0.7615], ["Cu", "2a", 0.2002, 0.6555, 0.4199], ["Te", "2a", 0.0072, 0.8538, 0.6161], ["Te", "2a", 0.248, 0.6897, 0.0896], ["Te", "2a", 0.2534, 0.1917, 0.9207], ["Te", "2a", 0.4847, 0.5325, 0.6198]], "relaxed_in": "r²SCAN+rVV10", "starting_structure": "a calculated one from the Materials Project"}, "values": {"sites": {"La1": {"Vzz_1e21_V_per_m2": 4.63, "asymmetry": 0.54, "isotope": "139La", "quadrupole_coupling_size_MHz": 23.0, "highest_NQR_line_MHz": 4.79}, "La2": {"Vzz_1e21_V_per_m2": -4.44, "asymmetry": 0.84, "isotope": "139La", "quadrupole_coupling_size_MHz": 22.1, "highest_NQR_line_MHz": 4.38}, "Cu": {"Vzz_1e21_V_per_m2": 2.59, "asymmetry": 0.71, "Vzz_axis": "at 67° to its shortest bond (to Te)", "isotope": "63Cu", "quadrupole_coupling_size_MHz": 13.8, "highest_NQR_line_MHz": 7.43}, "Te1": {"Vzz_1e21_V_per_m2": 19.3, "asymmetry": 0.21}, "Te2": {"Vzz_1e21_V_per_m2": 26.3, "asymmetry": 0.74}, "Te3": {"Vzz_1e21_V_per_m2": 36.0, "asymmetry": 0.14}, "Te4": {"Vzz_1e21_V_per_m2": 17.8, "asymmetry": 0.33}}}, "ground_state": {"method": "r²SCAN+rVV10", "program": "dft", "energy_above_hull_meV_per_atom": 39, "magnetic_order": "none"}, "notes_on_the_results": {"notes": ["By Löwdin's projections, Cu's d orbitals hold 9.81 electrons, and dxy + dx²−y² − (dxz + dyz)/2 − dz² is −0.04, with z along the axis of Vzz. These counts move charge from anions to cations, so they compare only between sites with like neighbours, and to about 0.03 electron. A positive imbalance makes Vzz more positive, but uneven p orbitals, which aren't counted, often outweigh it.", "At La1, La2, Te1, Te2, Te3 and Te4, a coarser mesh of k-points may change the gradient by up to a quarter, or by 0.04 × 10²¹ V/m² where it is small.", "Where the asymmetry is near 1, Vzz's sign and axis say little.", "The remaining notes are on the crystal's structure and ground state.", "Learned potentials relaxed some other structures of this formula and put them higher, and DFT didn't calculate them, so one may still be lower."]}, "run_times": {"this_property": ["r²SCAN+rVV10 single point with electric field gradients, 2 runs (14 atoms): 41 s (210 k-points) and 69 s (420 k-points) on 16 vCPUs (AMD EPYC).", "r²SCAN+rVV10 single point (14 atoms, 210 k-points): 66 s on 16 vCPUs (AMD EPYC).", "Together these used 47 vCPU-minutes."]}}